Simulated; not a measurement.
{"defect": "interstitial H", "place": "7.7 Å into the amorphous SiO₂ from interface 2, monolayer MoS₂ over amorphous SiO₂", "stack": "amorphous SiO₂ on monolayer MoS₂", "series": ["interstitial H in a stack of amorphous SiO₂ on monolayer MoS₂, by its depth at interface 1, monolayer MoS₂ under amorphous SiO₂"], "model": "The clean cell has 183 atoms and is 12.7 × 11.0 Å in the plane. It repeats 6 Å of monolayer MoS₂ and 16 Å of amorphous SiO₂, with no vacuum. The periodic stack alternates unstrained monolayer MoS₂ with amorphous SiO₂, whose outermost O atoms are 14 Å apart, across van der Waals gaps. The oxide's faces have 2.9 hydroxyl groups per nm². The oxide was melted and quenched alone, between flat walls, on the learned potential NEP89, and then annealed on the learned potential PET-MAD, while a restraint kept the film from polarising along the normal. This one was chosen from 8 that r²SCAN+rVV10 relaxed, by their energies, gaps, built-in fields and odd coordinations. r²SCAN+rVV10 aged it by keeping whichever of 84 local disturbances lowered it, and relaxed its atoms and its period. It is one model of many possible local structures.", "method": "Plane-wave PAW DFT in our DFT code, with waves that fade out about a cutoff of 510 eV and end at 561, the one k-point (¼, ¼, ¼) and 0.01 eV of Gaussian smearing. The meta-GGA r²SCAN and the screened hybrid HSE06 each relaxed all the atoms, at a fixed lattice. In this stack r²SCAN has rVV10 and HSE06 has D3(BJ), and the others have no dispersion. In the model that corrects for periodic images, the sheet has its bulk crystal's permittivities over one layer's spacing, and a further 0.6 Å of vacuum, with smoothed edges, parts it from the insulator on each side. That width was fitted to the far atoms' potentials in 58 charged states of such stacks with glasses, and in five with h-BN. The learned potential PET-MAD, which knows no charge, relaxed 70 starts near this site and proposed 28 forms. Rough neutral single points, and then the relaxed states' orbitals, suggested which charges could be stable with the Fermi level between about -1.6 and 3.7 eV on HSE06's scale below. No charge past ±4 was tried, nor past ±2 in a cell that differs from the clean one only by an O atom or an added H. r²SCAN relaxed the likeliest forms, and some that were built by rule, with the charge +1, 0 or −1. In each charge that it held, it also relaxed any new form among the lowest two that another learned potential found from those forms and 32 or more distortions. That search had two rounds, whose starts and forms are counted together, repeats included. The second had more and other distortions, and handed up to twice as many forms to r²SCAN. HSE06 relaxed the lowest of them and further starts, with the charge +1, 0 or −1. Each charge's lowest state was then solved again, in every functional, with a free spin and a search for lower electronic states. A charge counts only if it stays at the defect. Its periodic images are removed by this study's own solution of Komsa and Pasquarello's model, with a Gaussian charge and a fitted dipole between layers of calculated permittivity, lined up at the far atoms. As a check, HSE06 relaxed each state again in a cell of twice the area, without that search. A layer's band edges are calculated apart, in the same functional on a k-mesh, and lined up by the potential at its inner atoms. They are the bulk material's, and lack a thin layer's confinement, though a monolayer's are those of the lone sheet. A crystal's have r²SCAN's shift from spin–orbit coupling, which nothing else has, and a glass's lie in the tails of its bands. No energy has vibrations or temperature.", "known_errors": "Against 10 measured levels of dangling bonds at Si and SiC under SiO₂, HSE06 was 0.58 eV off on average (28% of the gap). That failed our check, as it did no better between like cases than predicting no change. On Si its +1/0 levels were on average 0.31 eV too low (28%), and its 0/−1 levels 0.13 eV too high (12%). On SiC those of a C adatom over a second-layer C, which may not be the measured centre, were 2.01 eV too high (62%). Against 46 measured levels of main-group defects in bulk crystals, placed in the middle of such stacks' channels, HSE06 gave a value for 43, and was 0.13 eV off on average (7% of the gap). That missed our marks, but beat predicting no change between like cases. Against 24 measured levels of transition metals placed likewise, HSE06 was 0.18 eV off on average (13% of the gap). That passed our check. Against 9 measured levels in insulators, which are less surely assigned, HSE06 gave a value for 7, and was 0.54 eV off on average (8% of the insulator's calculated gap), mostly too low. That missed our marks, but beat predicting no change between like cases. Against 36 measured valence offsets at insulators, HSE06 was 0.73 eV off on average (36% of their size), mostly too low. That missed our marks, but beat predicting no change between like cases. HSE06's isotropic hyperfine couplings were a median of 22% from 9 measured ones. That missed our marks, but beat predicting no change between like cases. This stack's HSE06 barrier for holes from MoS₂ into amorphous SiO₂, as a mean over its interfaces, is 1.17 eV (30%) under one laboratory's measurement. A 4×4 k-mesh moved r²SCAN's formation energies of seven defects by up to 0.03 eV (about 1%) in a stack on Si that is 12 Å wide, and a Si vacancy's by 0.18 eV (about 5%) in one of 11 Å. The search for forms had one round unless the method says two, and it can miss a lower one, above all in a glass. After one round, a harder search put some charge over 0.1 eV lower in r²SCAN in 18 of 70 random defects, by 0.55 eV on average (19% of those formation energies) and up to 1.3. After two, a third round did so in 8 of 50 others, by 0.47 eV on average (23% of those formation energies) and up to 1.0. A state with fewer than two unpaired electrons had our DFT code's light search for lower electronic states, and its standard one lowered none of 180 such states. In 139 defects, VASP's r²SCAN levels on the same structures differed by 0.02 eV on average (0.8% of the first layer's HSE06 gap).", "notes": ["The defect may have further levels in its own layer's wider gap, since a charge whose orbital lies in the bands of monolayer MoS₂ can't be kept on it here.", "At a level outside the gap of monolayer MoS₂, one of the two charges would in time give its carrier to those bands. It stays at the defect here, since this thin cell's gap is wider or its own atoms hold it."], "conventions": "Edges, levels and orbitals count from each functional's own valence edge of monolayer MoS₂, where that layer comes nearest to the defect. A formation energy has the Fermi level there, and exchanges atoms with H₂ molecules. Atoms keep their numbers in the clean stack. The near atoms' places count from the defect's centre, with z across the layers. Each is at its periodic image nearest that, so a bond may cross the cell's edge. An IAO charge is an atom's charge in our DFT code's intrinsic atomic orbitals. A distortion leaves out any shift of the whole sheet against the film.", "band_edges_eV": {"HSE06": {"monolayer MoS₂": {"valence": 0.0, "conduction": 2.12}, "amorphous SiO₂": {"valence": -2.73, "conduction": 4.74}}, "HISS": {"monolayer MoS₂": {"valence": 0.0, "conduction": 2.14}, "amorphous SiO₂": {"valence": -3.36, "conduction": 5.18}}, "TASK": {"monolayer MoS₂": {"valence": 0.0, "conduction": 1.76}, "amorphous SiO₂": {"valence": -2.35, "conduction": 6.15}}, "r²SCAN": {"monolayer MoS₂": {"valence": 0.0, "conduction": 1.73}, "amorphous SiO₂": {"valence": -2.1, "conduction": 4.14}}}, "lowest held charges as the Fermi level rises through the gap of monolayer MoS₂": {"HSE06": ["+1", "−1"], "HISS": ["+1"], "TASK": ["+1", "−1"], "r²SCAN": ["+1", "−1"]}, "charge_transition_levels": [{"charges": "+1/0", "eV": {"HSE06": 2.7, "HISS": 2.83, "TASK": 2.26, "r²SCAN": 2.36}, "against monolayer MoS₂": {"over the conduction edge": ["HSE06", "HISS", "TASK", "r²SCAN"]}, "in_HSE06": {"both_charges_can_be_the_lowest": false, "mass_weighted_distortion_angstrom_root_u": 5.4, "note": "The two charges differ in their bonds, so the distortion and any relaxation energy include that rebonding, which may have a barrier.", "from the edges of monolayer MoS₂, eV": {"over_valence": 2.7, "under_conduction": -0.58}, "from the edges of amorphous SiO₂, eV": {"over_valence": 5.44, "under_conduction": 2.04}, "eV in a cell of twice the area": 2.69}}, {"charges": "+1/−1", "eV": {"HSE06": 2.04, "HISS": 2.2, "TASK": 1.74, "r²SCAN": 1.72}, "against monolayer MoS₂": {"in the gap": ["HSE06", "TASK", "r²SCAN"], "over the conduction edge": ["HISS"]}, "in_HSE06": {"both_charges_can_be_the_lowest": true, "mass_weighted_distortion_angstrom_root_u": 10.2, "note": "The two charges differ in their bonds, so the distortion and any relaxation energy include that rebonding, which may have a barrier.", "from the edges of monolayer MoS₂, eV": {"over_valence": 2.04, "under_conduction": 0.08}, "from the edges of amorphous SiO₂, eV": {"over_valence": 4.77, "under_conduction": 2.7}, "eV in a cell of twice the area": 2.04}}, {"charges": "0/−1", "eV": {"HSE06": 1.38, "HISS": 1.57, "TASK": 1.21, "r²SCAN": 1.08}, "against monolayer MoS₂": {"in the gap": ["HSE06", "HISS", "TASK", "r²SCAN"]}, "in_HSE06": {"both_charges_can_be_the_lowest": false, "mass_weighted_distortion_angstrom_root_u": 7.9, "note": "The two charges differ in their bonds, so the distortion and any relaxation energy include that rebonding, which may have a barrier.", "from the edges of monolayer MoS₂, eV": {"over_valence": 1.38, "under_conduction": 0.74}, "from the edges of amorphous SiO₂, eV": {"over_valence": 4.11, "under_conduction": 3.36}, "eV in a cell of twice the area": 1.38}}], "U = E(q+1) + E(q−1) − 2E(q), in eV, by q": {"0": {"HSE06": -1.32, "HISS": -1.26, "TASK": -1.06, "r²SCAN": -1.28}}, "charge_states": [{"charge": "+1", "formation_energy_eV": {"HSE06": -0.51, "HISS": -0.53, "r²SCAN": -0.17}, "in_HSE06": {"net_spin_moment_mu_B": 0, "atoms": [{"atom": "H184", "bonds_angstrom": {"O167": 1.056}, "iao_charge": 0.4}], "new_bonds_angstrom": {"O167–H184": 1.06}, "largest_move_of_a_host_atom_angstrom": {"within 5 Å": 0.17, "beyond": 0.48}, "included_correction_for_periodic_images_eV": 0.25, "near_atoms_angstrom": {"O169": [-2.09, -1.74, -0.8], "O145": [0.13, 2.87, -0.04], "O144": [1.86, -2.19, -0.11], "O114": [1.94, 0.87, 1.99], "O122": [-1.37, 1.9, 1.81], "O119": [-2.01, 0.59, -2.32], "O132": [1.19, -1.64, -2.55], "Si66": [-1.31, 2.96, 0.63], "O155": [1.59, 1.89, -2.2], "O167": [-2.4, 2.42, -0.59], "Si51": [-2.58, -0.93, -2.12], "O174": [0.49, -2.84, 1.95], "Si64": [0.68, 3.06, -1.56], "Si78": [2.28, -2.41, -1.64], "Si76": [-2.03, 2.19, -2.24], "H184": [-3.26, 1.87, -0.31], "Si61": [1.72, -3.3, 1.06]}}, "change of HSE06's formation energy in a cell of twice the area, eV": 0.01, "higher_forms_without_the_electronic_search": {"r²SCAN": [{"eV_higher": 0.37, "net_spin_moment_mu_B": 0, "new_bonds_angstrom": {"O114–H184": 0.98}}, {"eV_higher": 0.55, "net_spin_moment_mu_B": 0, "new_bonds_angstrom": {"O97–H184": 0.98}}, {"eV_higher": 0.61, "net_spin_moment_mu_B": 0, "new_bonds_angstrom": {"O97–H184": 0.98}}, {"eV_higher": 0.64, "net_spin_moment_mu_B": 0, "new_bonds_angstrom": {"O134–H184": 0.98}}, {"eV_higher": 0.67, "net_spin_moment_mu_B": 0, "new_bonds_angstrom": {"O109–H184": 0.98}}]}}, {"charge": "0", "formation_energy_eV": {"HSE06": 2.19, "HISS": 2.3, "r²SCAN": 2.18}, "in_HSE06": {"net_spin_moment_mu_B": 1, "atoms": [{"atom": "H184", "bonds_angstrom": {}, "iao_charge": 0.01}], "largest_move_of_a_host_atom_angstrom": {"within 5 Å": 0.03, "beyond": 0.02}, "hirshfeld_spins": {"H184": 0.85}, "hyperfine_couplings_MHz": [{"atom": "H184", "isotope": "H-1", "isotropic": 1460.7, "principal_values": [1459.6, 1460.6, 1461.9]}, {"atom": "O169", "isotope": "O-17", "isotropic": -9.0, "principal_values": [-11.6, -7.7, -7.6]}, {"atom": "O144", "isotope": "O-17", "isotropic": -7.0, "principal_values": [-9.4, -5.9, -5.8]}, {"atom": "O114", "isotope": "O-17", "isotropic": -6.7, "principal_values": [-8.8, -5.7, -5.6]}], "localised_orbitals": [{"eV": -1.76, "spin": "up", "filling": 1.0, "share_on_the_near_atoms": 0.9, "largest_shares": {"H184": 0.8}}], "included_correction_for_periodic_images_eV": 0.0, "near_atoms_angstrom": {"H184": [0.0, 0.0, 0.0], "O144": [1.88, -2.14, -0.11], "O169": [-2.17, -1.67, -0.81], "O114": [1.98, 0.92, 1.97], "O122": [-1.29, 2.03, 1.79], "O145": [0.18, 3.01, -0.08], "O119": [-2.09, 0.66, -2.33], "O132": [1.2, -1.55, -2.54], "Si66": [-1.32, 3.06, 0.55], "O155": [1.63, 1.99, -2.24], "O174": [0.55, -2.79, 1.98], "Si51": [-2.63, -0.86, -2.15], "O167": [-2.35, 2.59, -0.6], "Si64": [0.65, 3.13, -1.62], "Si78": [2.29, -2.35, -1.65], "Si76": [-2.08, 2.28, -2.15], "Si61": [1.74, -3.26, 1.04]}}, "change of HSE06's formation energy in a cell of twice the area, eV": 0.0}, {"charge": "−1", "formation_energy_eV": {"HSE06": 3.57, "HISS": 3.87, "r²SCAN": 3.27}, "in_HSE06": {"net_spin_moment_mu_B": 0, "atoms": [{"atom": "H184", "bonds_angstrom": {"Si64": 1.477}, "iao_charge": -0.21}], "new_bonds_angstrom": {"Si64–H184": 1.48}, "largest_move_of_a_host_atom_angstrom": {"within 5 Å": 0.96, "beyond": 0.37}, "localised_orbitals": [{"eV": -0.12, "spin": "both", "filling": 1.0, "share_on_the_near_atoms": 0.95, "largest_shares": {"H184": 0.39, "O145": 0.31, "O155": 0.1}}], "included_correction_for_periodic_images_eV": 0.25, "near_atoms_angstrom": {"H184": [0.97, 1.87, -0.28], "O169": [-2.19, -1.66, -0.8], "O144": [1.85, -2.22, -0.12], "O114": [2.0, 0.95, 1.97], "O122": [-1.35, 2.29, 1.69], "O119": [-2.18, 0.65, -2.29], "O132": [1.24, -1.61, -2.56], "Si64": [0.76, 2.9, -1.32], "Si51": [-2.65, -0.87, -2.15], "O155": [1.77, 1.92, -2.37], "O174": [0.57, -2.91, 1.99], "Si76": [-2.02, 2.28, -2.11], "Si78": [2.28, -2.46, -1.65], "O167": [-2.5, 2.71, -0.64], "Si66": [-1.55, 3.39, 0.49], "O145": [-0.18, 3.85, -0.13], "Si61": [1.76, -3.35, 1.03]}}, "change of HSE06's formation energy in a cell of twice the area, eV": 0.0, "higher_forms_without_the_electronic_search": {"r²SCAN": [{"eV_higher": 0.23, "net_spin_moment_mu_B": 0, "new_bonds_angstrom": {"Si73–H184": 1.48}}, {"eV_higher": 0.3, "net_spin_moment_mu_B": 0, "new_bonds_angstrom": {"Si52–H184": 1.51}}, {"eV_higher": 0.48, "net_spin_moment_mu_B": 0, "new_bonds_angstrom": {"Si55–H184": 1.51}}, {"eV_higher": 0.52, "net_spin_moment_mu_B": 0, "new_bonds_angstrom": {"Si59–H184": 1.53}}, {"eV_higher": 0.57, "net_spin_moment_mu_B": 0, "new_bonds_angstrom": {"Si74–H184": 1.53}}, {"eV_higher": 0.66, "net_spin_moment_mu_B": 0, "new_bonds_angstrom": {"Si68–H184": 1.47}}]}}], "agreement_of_the_functionals": {"formation_energies_of_one_sign": "3 of 3"}, "run_times": ["r²SCAN relaxation in our DFT code, 16 runs (183 to 184 atoms): 63 to 645 s each on 16 vCPUs (AMD EPYC, Intel Xeon).", "search of the defect's forms with the learned potential PET-MAD, 2 runs (184 atoms): 277 to 280 s each on 16 vCPUs (AMD EPYC, Intel Xeon).", "r²SCAN single point with a search for lower states in our DFT code (183 atoms): 199 s on 16 vCPUs (AMD EPYC).", "r²SCAN rough single points on the proposed forms in our DFT code, 8 runs (184 atoms): 31 to 118 s each on 16 vCPUs (AMD EPYC, AMD EPYC 9755, Intel Xeon, Intel Xeon 6975P-C).", "relaxations with a learned potential, and not DFT, 6 runs (184 atoms): 6 to 16 s each on one shared H100.", "r²SCAN relaxation in our DFT code, 20 runs (183 to 184 atoms): 14 to 35 s each on one H100.", "r²SCAN single point with a search for lower states in our DFT code, 5 runs (184 atoms): 12 to 18 s each on one H100.", "HSE06 relaxation in our DFT code (183 atoms): 453 s on 16 vCPUs (AMD EPYC).", "HSE06 single point with a search for lower states in our DFT code (183 atoms): 909 s on 16 vCPUs (AMD EPYC).", "HSE06 relaxation in our DFT code, 6 runs (184 to 367 atoms): 20 to 51 s each on one H100.", "HSE06 single point with a search for lower states in our DFT code, 3 runs (184 atoms): 32 to 36 s each on one H100.", "HISS single point with a search for lower states in our DFT code, 3 runs (184 atoms): 49 to 58 s each on one H100.", "HISS single point with a search for lower states in our DFT code (183 atoms): 1,029 s on 16 vCPUs (AMD EPYC).", "TASK single point with a search for lower states in our DFT code, 3 runs (184 atoms): 12 to 17 s each on one H100.", "TASK single point with a search for lower states in our DFT code (183 atoms): 193 s on 16 vCPUs (AMD EPYC).", "HSE06 relaxation in our DFT code (366 atoms): 61 s on one H200."]}